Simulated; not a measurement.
{"formula": "Ba2Sb2O5", "space_group": "Pnma", "property": "orbital make-up of the electronic states", "method": {"name": "r²SCAN, with Löwdin's projections of the states", "program": "our DFT code", "known_error": "In our tests on 61 crystals, our DFT code and VASP agreed within 0.05 eV on a centre and 1 point on a share nine times in ten, but another choice of orbitals often changes a share by 10 to 60% of itself, and typically moves a centre by 0.1 eV, or by 0.3 for an early metal's d and 0.7 for a metal's p."}, "notes": ["Our DFT code projects the states on free atoms' orbitals, made orthogonal by Löwdin's method, and our own script averages over energy, so counts and shares are approximate.", "A shell's centre is the mean energy of the middle 80% of its filled states, over all its element's atoms, and its marks are the means around their 10% and 90% points. Its count includes its share of the bonds, so a formally empty shell has one too.", "What a shell has below the lowest energy that is counted, as in the 2s bands of N, O and F, is left out, so its count can be short.", "Energies are from the valence-band top, and states are counted down to −12 eV, or −17 for Ba 5p and Sb 5s. A shell may have gaps between its marks, so its centre is a mean and needn't be a level. Weight in a distant band can pull a mark far out, and the centre too.", "The shares of the highest filled and the lowest empty state are means over any states that are degenerate with them. Those within 0.3 eV can differ, since a flatter band nearby can outweigh that state.", "The rest of the states lies in shells that aren't named, such as most elements' outer s, or in no orbital, as between the atoms. Most metals' empty p shells aren't projected on, so their neighbours' counts and shares take in part of that weight.", "The empty d shell of Ba is projected on for the shares, and not for the counts.", "The d shell of Ba is wide enough to take in part of the neighbours' states, so its weight in the filled states can be too high.", "These states are calculated without spin–orbit coupling, which would split Ba 5p and Sb 5p.", "The remaining notes are on the crystal's structure and ground state.", "The gap in r²SCAN is typically 20 to 30% too narrow, by our tests."], "caution": "The crystal's structure or ground state is in some doubt; see the notes after the results.", "structure": {"cell": {"a": 14.55, "b": 6.387, "c": 8.101}, "sites": [["Ba", "4c", 0.0699, 0.25, 0.1248], ["Ba", "4c", 0.0748, 0.25, 0.6256], ["Sb", "4c", 0.3183, 0.25, 0.386], ["Sb", "4c", 0.3218, 0.25, 0.8672], ["O", "4c", 0.2843, 0.25, 0.6274], ["O", "8d", 0.0891, 0.5264, 0.3703], ["O", "8d", 0.0926, 0.5265, 0.8796]], "relaxed_in": "r²SCAN", "starting_structure": "a calculated one from the Materials Project"}, "values": {"filled_shells": {"Ba 5p": {"electrons_per_atom": 5.9, "centre_eV": -10.87, "lower_mark_eV": -11.1, "upper_mark_eV": -10.0}, "Sb 5s": {"electrons_per_atom": 1.4, "centre_eV": -6.1, "lower_mark_eV": -8.6, "upper_mark_eV": -0.6}, "Sb 5p": {"electrons_per_atom": 1.7, "centre_eV": -3.09, "lower_mark_eV": -5.1, "upper_mark_eV": -0.5}, "O 2p": {"electrons_per_atom": 5.2, "centre_eV": -2.25, "lower_mark_eV": -5.3, "upper_mark_eV": -0.9}}, "shares_within_0.3_eV_of_the_valence_band_top_percent": {"O 2p": 56, "Sb 5p": 22, "Sb 5s": 15, "Ba 5d": 4, "the rest": 3}, "shares_within_0.3_eV_of_the_conduction_band_bottom_percent": {"Sb 5p": 54, "O 2p": 16, "Ba 5d": 9, "Sb 5s": 3, "the rest": 18}, "shares_of_the_highest_filled_state_percent": {"O 2p": 47, "Sb 5p": 26, "Sb 5s": 21, "Ba 5d": 3, "the rest": 3}, "shares_of_the_lowest_empty_state_percent": {"Sb 5p": 54, "O 2p": 14, "Ba 5d": 11, "Sb 5s": 4, "the rest": 17}}, "ground_state": {"method": "r²SCAN", "program": "our DFT code", "energy_above_hull_meV_per_atom": 0, "magnetic_order": "none"}, "notes_on_the_results": {"notes": ["The highest energy at which Ba 5p holds most of the states is −10.57 eV, and the next band begins 2.00 eV above that.", "The remaining notes are on the crystal's structure and ground state.", "Learned potentials relaxed some other structures of this formula and put them higher, and DFT didn't calculate them, so one may still be lower."]}, "run_times": {"this_property": ["Our DFT code, r²SCAN single point with density of states, 2 runs (36 atoms, 36 k-points, 252-point k-mesh for the density of states): 88 s to 1.8 min each on 16 vCPUs (AMD EPYC).", "Of these, the runs added for the analysis of the shells (methods run: r²SCAN) used 23 vCPU-minutes.", "Of these, the runs added for the analysis of the band edges (methods run: r²SCAN) used 28 vCPU-minutes.", "A calculation may also rest on runs that weren't added for it."]}}